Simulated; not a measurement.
{"material": "amorphous SiO₂/largely crystalline HfO₂ with an oxide layer of 50% C and 50% Gd", "family": "dipole layers between amorphous silica and largely crystalline hafnia", "design": {"dopant": "Gd", "codopant": "C", "share": 50}, "added_cations_1e14_per_cm2": {"C": 3.63, "Gd": 3.63}, "method": "Learned potentials made this structure. NEP89 quenched the two films, and PET-MAD relaxed them, and then, with every mass set to 25 u, melted the middle of the stack at 5000 K, held it at 3200 K for 4.5 ps, cooled it to 1400 K in 9 ps and then to 100 K, and relaxed it. r²SCAN in VASP at 420 eV (PAW, Γ point, dipole correction) then relaxed it for up to 12 steps, towards 0.12 eV/Å. Atoms tagged 0 stayed where the potentials put them, and those tagged 2 moved as one body. A threshold shift is the vacuum step of a blank, which is the same stack with a layer of HfO₂, less this stack's. The learned potential is poor for open 4f shells, so it melted Y in place of Gd, and only the DFT relaxation tells the two apart. There Gd is trivalent, with its 4f electrons held in the core, so their levels are left out of the gap. In trials with C alone, no chain of bonds joined the silica to the hafnia in 12 of 16 cells. The shift of such a cell is that of two separate faces with the oxide between them, and not of a bonded gate stack. About half of the carbon was free CO₂. Our DFT code has no PAW file of Eu, Gd or Yb with 4f in the core, so VASP calculated these cells. The undoped ones are our DFT code's.", "check_against_measurements": "This method missed its check: for six elements, differences between mean shifts were 0.32 V off, where 0.25 was allowed and predicting no change gives 0.44. That supports a large change's direction, and not its size. The other quantities are unchecked. No measured shift was compared for C. Measured with Gd alone, in other stacks: about −0.35 V from a cap of unknown dose, though +0.11 V without the gate's silicon overlayer (Caraveo-Frescas et al., Applied Physics Letters, 2012).", "limits": "There is no silicon channel, gate metal or fixed charge, and the layer was put at the interface by hand. The potentials have no explicit long-range electrostatics. PET-MAD's energies favour large dipoles more than r²SCAN's do, so it probably exaggerates differences between layers. The slab's free faces can set its gap. The melt's height is fixed by an assumed volume for each oxide, which the added thickness mostly repeats.", "note": "This is one small glass. Its step scatters from glass to glass by 0.6 to 1.2 V, depending on the layer, so only the mean of many is a prediction. A state's shares are of its weight inside VASP's PAW spheres, and another division would give other shares.", "zero_of_the_shifts": "The blank only adds HfO₂ to HfO₂, which should shift nothing, yet its vacuum step lies 0.26 ± 0.05 V from that of the stack with no layer, for an unknown cause. So the zero of these shifts is unsure by about that much, and those from the blank were mostly more negative than the measured ones.", "threshold_shift_of_all_cells_V": {"mean": -0.53, "standard_error": 0.09, "cells": 125, "mean_from_the_stack_with_no_layer": -0.276}, "r2SCAN": {"vacuum_step_hafnia_less_silica_eV": 0.228, "slab_gap_eV": 3.859, "highest_filled_state_shares": {"O": 0.95, "Si": 0.0, "Hf": 0.05, "Gd": 0.0, "C": 0.0}, "lowest_empty_state_shares": {"O": 0.57, "Si": 0.37, "Hf": 0.01, "Gd": 0.04, "C": 0.01}, "threshold_shift_V": -1.931, "largest_force_left_eV_per_angstrom": 0.567, "dopants": {"C": {"effective_coordination_number": 2.59, "oxygen_bond_angstrom": 1.252, "share_of_its_oxygens_on_Si": 0.36, "share_of_its_oxygens_on_Hf": 0.09}, "Gd": {"effective_coordination_number": 5.53, "oxygen_bond_angstrom": 2.299, "share_of_its_oxygens_on_Si": 0.32, "share_of_its_oxygens_on_Hf": 0.59}}, "Si_O_Si_bridges": 43, "oxygens_on_one_Si": 10, "O_O_bonds": 0}, "structure_from_the_learned_potentials": {"cell_angstrom": [10.5, 10.5, 30.0], "elements": "O O O O O Si Si Si Si O Si Si O O O O O O O O Si Si O O Si Si O O O O Si O O Si Si O O Si O O Si Si Si Si O Si O O O O O O Si Si O O O Si O O O O O Si O O O O O Si O O Hf O Hf Hf Hf Hf O O O O O O O O O O O Hf O O O O O O O O O O O O O O Hf Hf Hf O O O O O Hf Hf Hf O O O O O Hf Hf Hf Hf Hf Hf O Hf O Hf Hf O O O O O Hf Hf O O Hf O O O Gd O O C O O Gd Gd O O O O O O C Gd C O C O O O", "tags": "0110100111100100111001010110001111000011111110111000011100000000001110012211112111212112212221211212122112122121212112121221222211221111212221121111111111111111111111", "positions_angstrom": [[1.5, 6.109, 8.738], [7.835, 3.5, 10.514], [9.992, 9.915, 12.05], [9.453, 1.032, 5.411], [9.548, 7.569, 12.774], [4.208, 8.184, 6.416], [9.647, 2.476, 6.206], [10.494, 8.767, 16.295], [0.099, 8.323, 11.863], [2.32, 0.373, 13.451], [7.166, 2.363, 11.475], [3.072, 6.487, 8.605], [7.533, 4.379, 8.108], [0.766, 7.394, 16.799], [8.498, 3.562, 5.793], [2.8, 2.696, 7.73], [1.891, 1.677, 9.776], [9.29, 5.762, 9.561], [3.019, 8.751, 14.875], [9.347, 2.106, 7.769], [7.524, 4.675, 6.521], [8.713, 4.245, 9.35], [7.769, 8.031, 7.85], [10.226, 3.515, 9.476], [6.704, 9.218, 7.88], [0.021, 6.749, 9.102], [5.112, 4.516, 14.532], [3.265, 4.152, 5.646], [8.193, 6.123, 6.137], [9.105, 8.671, 5.61], [0.873, 2.811, 10.366], [3.904, 1.488, 11.522], [9.203, 0.572, 9.888], [4.814, 0.617, 10.501], [9.963, 10.041, 5.923], [0.976, 9.902, 5.403], [5.645, 8.907, 6.695], [2.952, 1.328, 8.595], [4.355, 9.615, 10.951], [1.783, 4.055, 10.966], [5.588, 3.054, 14.088], [1.909, 9.33, 13.894], [9.582, 0.832, 11.423], [3.236, 1.598, 12.995], [6.364, 3.087, 12.667], [2.338, 2.895, 6.174], [8.298, 1.436, 12.187], [3.848, 7.014, 9.986], [4.41, 1.945, 14.061], [3.351, 7.867, 7.77], [0.69, 3.065, 6.042], [9.98, 10.101, 7.545], [4.397, 5.188, 6.284], [4.897, 8.194, 10.362], [5.926, 8.786, 9.263], [6.664, 2.654, 15.312], [5.934, 4.643, 6.081], [2.359, 10.478, 6.018], [3.961, 5.355, 7.853], [3.424, 9.337, 5.596], [2.252, 0.192, 7.65], [2.692, 1.472, 5.424], [4.458, 0.77, 8.859], [8.807, 7.499, 6.743], [10.143, 7.243, 7.606], [4.354, 6.725, 5.669], [0.196, 7.86, 10.289], [0.457, 9.274, 14.701], [6.277, 1.291, 10.629], [9.003, 0.622, 8.326], [7.481, 0.161, 7.897], [1.602, 8.502, 12.497], [3.973, 5.018, 24.168], [5.123, 3.267, 24.593], [8.273, 8.503, 20.399], [5.48, 3.199, 19.405], [0.4, 6.802, 19.107], [0.296, 10.401, 19.116], [10.372, 3.277, 24.597], [1.573, 10.268, 20.827], [4.382, 1.512, 18.929], [1.582, 3.285, 20.968], [2.68, 3.275, 24.544], [9.368, 3.329, 20.743], [5.443, 5.018, 22.779], [6.811, 3.285, 20.956], [9.607, 4.854, 18.606], [5.442, 8.52, 22.776], [10.369, 10.276, 24.592], [5.607, 10.326, 19.352], [7.927, 10.274, 24.542], [7.969, 8.524, 22.585], [5.444, 1.522, 22.774], [6.938, 9.204, 12.309], [2.678, 10.272, 24.539], [9.318, 10.322, 20.613], [7.389, 5.669, 15.979], [2.722, 1.527, 22.584], [1.805, 8.346, 18.932], [2.72, 8.526, 22.58], [9.393, 6.662, 20.506], [5.12, 10.271, 24.589], [5.117, 6.769, 24.591], [8.641, 2.06, 16.037], [8.193, 5.022, 20.438], [1.308, 10.277, 23.066], [2.966, 1.494, 20.471], [7.971, 5.023, 22.587], [10.368, 6.773, 24.593], [7.507, 0.63, 14.726], [7.926, 6.777, 24.542], [9.752, 8.54, 18.959], [6.561, 3.271, 23.067], [8.244, 1.545, 20.446], [1.311, 3.277, 23.068], [6.889, 6.684, 20.83], [6.891, 8.688, 18.966], [7.972, 1.526, 22.586], [9.637, 1.658, 18.866], [7.93, 3.274, 24.544], [3.012, 5.053, 20.437], [3.97, 8.52, 24.165], [9.221, 8.524, 24.17], [0.382, 3.283, 19.367], [6.557, 6.77, 23.068], [9.224, 5.023, 24.171], [2.676, 6.776, 24.535], [3.976, 1.52, 24.168], [4.086, 6.825, 20.508], [5.788, 6.237, 15.18], [6.559, 10.272, 23.067], [0.192, 8.526, 22.78], [4.148, 10.268, 20.784], [4.074, 3.237, 20.842], [4.731, 6.888, 16.671], [4.391, 4.825, 18.902], [9.224, 1.526, 24.171], [3.026, 8.538, 20.483], [0.194, 1.529, 22.78], [2.722, 5.02, 22.582], [1.306, 6.774, 23.064], [6.975, 4.667, 18.764], [1.618, 1.635, 18.975], [0.192, 5.025, 22.778], [5.584, 6.785, 18.895], [6.866, 1.554, 18.946], [10.333, 4.392, 15.686], [7.665, 1.688, 15.346], [6.833, 10.33, 20.962], [0.639, 9.992, 17.152], [8.253, 4.094, 17.057], [2.927, 8.219, 16.957], [8.928, 8.623, 16.024], [1.55, 6.774, 20.903], [2.302, 2.96, 12.851], [5.629, 7.477, 11.706], [0.186, 1.981, 11.566], [1.595, 5.008, 18.977], [10.378, 4.53, 14.525], [8.623, 9.148, 14.005], [6.36, 8.144, 12.568], [6.492, 7.61, 13.76], [2.66, 3.931, 11.975], [4.304, 8.83, 18.663], [10.41, 4.663, 13.388], [3.629, 4.616, 12.083]]}, "structure_after_r2SCAN": {"cell_angstrom": [10.5, 10.5, 30.0], "elements": "O O O O O Si Si Si Si O Si Si O O O O O O O O Si Si O O Si Si O O O O Si O O Si Si O O Si O O Si Si Si Si O Si O O O O O O Si Si O O O Si O O O O O Si O O O O O Si O O Hf O Hf Hf Hf Hf O O O O O O O O O O O Hf O O O O O O O O O O O O O O Hf Hf Hf O O O O O Hf Hf Hf O O O O O Hf Hf Hf Hf Hf Hf O Hf O Hf Hf O O O O O Hf Hf O O Hf O O O Gd O O C O O Gd Gd O O O O O O C Gd C O C O O O", "tags": "0110100111100100111001010110001111000011111110111000011100000000001110012211112111212112212221211212122112122121212112121221222211221111212221121111111111111111111111", "positions_angstrom": [[1.5, 6.109, 8.738], [7.797, 3.49, 10.511], [9.968, 9.832, 12.048], [9.453, 1.032, 5.411], [9.707, 7.423, 12.71], [4.208, 8.184, 6.416], [9.647, 2.476, 6.206], [10.874, 8.629, 16.259], [0.158, 8.293, 11.795], [2.322, 0.342, 13.379], [7.175, 2.326, 11.474], [3.072, 6.487, 8.605], [7.533, 4.379, 8.108], [1.222, 7.281, 16.694], [8.498, 3.562, 5.793], [2.8, 2.696, 7.73], [1.867, 1.634, 9.754], [9.307, 5.731, 9.543], [3.279, 8.668, 14.573], [9.347, 2.106, 7.769], [7.524, 4.675, 6.521], [8.709, 4.217, 9.372], [7.769, 8.031, 7.85], [10.209, 3.466, 9.561], [6.704, 9.218, 7.88], [0.021, 6.735, 9.088], [5.153, 4.269, 14.638], [3.265, 4.152, 5.646], [8.193, 6.123, 6.137], [9.105, 8.671, 5.61], [0.883, 2.752, 10.416], [3.903, 1.512, 11.483], [9.227, 0.57, 9.887], [4.821, 0.614, 10.498], [9.963, 10.041, 5.923], [0.976, 9.902, 5.403], [5.645, 8.907, 6.695], [2.952, 1.328, 8.595], [4.379, 9.61, 10.962], [1.848, 3.969, 10.977], [5.669, 2.846, 14.143], [2.061, 9.249, 13.74], [9.594, 0.77, 11.444], [3.267, 1.556, 12.982], [6.369, 3.015, 12.68], [2.338, 2.895, 6.174], [8.322, 1.425, 12.178], [3.853, 7.013, 9.975], [4.49, 1.74, 14.032], [3.351, 7.867, 7.77], [0.69, 3.065, 6.042], [9.98, 10.101, 7.545], [4.397, 5.188, 6.284], [4.906, 8.187, 10.366], [5.919, 8.783, 9.251], [6.796, 2.377, 15.268], [5.934, 4.643, 6.081], [2.359, 10.478, 6.018], [3.961, 5.355, 7.853], [3.424, 9.337, 5.596], [2.252, 0.192, 7.65], [2.692, 1.472, 5.424], [4.458, 0.77, 8.859], [8.807, 7.499, 6.743], [10.143, 7.243, 7.606], [4.354, 6.725, 5.669], [0.178, 7.889, 10.211], [0.658, 9.076, 14.601], [6.295, 1.256, 10.617], [9.003, 0.622, 8.326], [7.481, 0.161, 7.897], [1.692, 8.516, 12.305], [4.572, 4.961, 23.921], [5.722, 3.21, 24.346], [8.828, 8.448, 20.174], [6.04, 3.142, 19.189], [0.967, 6.734, 18.922], [0.868, 10.33, 18.943], [10.972, 3.22, 24.35], [2.165, 10.219, 20.614], [4.948, 1.464, 18.71], [2.17, 3.222, 20.716], [3.28, 3.218, 24.296], [9.946, 3.281, 20.494], [6.043, 4.962, 22.532], [7.398, 3.224, 20.713], [10.168, 4.787, 18.348], [6.042, 8.463, 22.529], [10.969, 10.219, 24.345], [6.178, 10.288, 19.13], [8.527, 10.217, 24.295], [8.569, 8.467, 22.338], [6.043, 1.465, 22.527], [7.07, 9.112, 12.25], [3.277, 10.215, 24.292], [9.897, 10.267, 20.38], [7.604, 5.504, 15.721], [3.321, 1.47, 22.337], [2.321, 8.349, 18.762], [3.32, 8.469, 22.333], [9.96, 6.593, 20.269], [5.719, 10.214, 24.342], [5.717, 6.712, 24.344], [8.966, 2.075, 15.623], [8.758, 4.968, 20.223], [1.908, 10.22, 22.819], [3.545, 1.445, 20.246], [8.57, 4.966, 22.34], [10.968, 6.716, 24.346], [7.741, 0.383, 14.755], [8.526, 6.72, 24.295], [10.299, 8.478, 18.744], [7.161, 3.214, 22.82], [8.816, 1.495, 20.206], [1.911, 3.22, 22.821], [7.476, 6.638, 20.595], [7.447, 8.659, 18.756], [8.572, 1.469, 22.339], [10.203, 1.593, 18.632], [8.529, 3.217, 24.297], [3.581, 4.991, 20.204], [4.57, 8.463, 23.918], [9.82, 8.467, 23.923], [0.944, 3.216, 19.139], [7.157, 6.714, 22.821], [9.823, 4.966, 23.924], [3.276, 6.719, 24.288], [4.575, 1.463, 23.921], [4.642, 6.78, 20.23], [5.957, 6.015, 15.001], [7.158, 10.215, 22.82], [0.792, 8.469, 22.533], [4.738, 10.222, 20.561], [4.654, 3.181, 20.618], [5.066, 6.85, 16.46], [4.932, 4.739, 18.665], [9.824, 1.469, 23.924], [3.612, 8.503, 20.265], [0.793, 1.472, 22.533], [3.321, 4.964, 22.335], [1.906, 6.718, 22.817], [7.521, 4.632, 18.56], [2.177, 1.552, 18.766], [0.792, 4.968, 22.531], [6.14, 6.733, 18.628], [7.438, 1.513, 18.703], [10.494, 4.632, 15.094], [7.899, 1.543, 15.198], [7.425, 10.293, 20.716], [1.159, 9.887, 16.949], [8.753, 4.054, 16.845], [3.361, 8.31, 16.76], [9.288, 8.443, 16.107], [2.142, 6.718, 20.671], [2.395, 2.966, 12.923], [5.678, 7.436, 11.654], [0.243, 1.881, 11.613], [2.143, 4.956, 18.772], [10.365, 4.635, 13.923], [8.767, 8.88, 14.095], [6.485, 8.054, 12.5], [6.67, 7.445, 13.649], [2.67, 3.968, 12.045], [4.848, 8.833, 18.42], [10.236, 4.614, 12.768], [3.52, 4.797, 12.197]]}, "run_times": ["melt and quench of 2 cells with the learned potential PET-MAD, 64 runs (166 atoms): 3,452 to 7,091 s each on 4 vCPUs (AMD EPYC).", "r²SCAN relaxation in VASP, 126 runs (166 atoms): 1,033 to 8,499 s each on 16 vCPUs (AMD EPYC, Intel Xeon).", "HSE06 single point in VASP, 4 runs (166 atoms): 1,476 to 3,916 s each on 16 vCPUs (AMD EPYC)."]}